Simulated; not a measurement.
{"formula": "Rb2CuVS4", "space_group": "Fddd", "property": "relaxed structure and ground state", "method": {"name": "MS2", "program": "VASP 6.6.1", "in_general": "The crystal is relaxed with density functional theory in VASP, a plane-wave PAW code, using MS2, a meta-GGA functional, with spin. DFT starts from a learned potential's guess (PET-MAD or PET-OMat) where that lies near the starting structure, and from the starting structure too where the guess goes far. A few collinear magnetic orders are tried wherever a moment survives, and the relaxation keeps the starting symmetry unless such an order lowers it. All this is at 0 K, for perfectly ordered crystals, without zero-point energy, spin–orbit coupling, a Hubbard U or long-range dispersion forces. VASP gives the energies, forces and stresses, and our own optimiser moves the atoms and the cell, with the stress corrected for the finite cutoff. In our tests, runs on one structure settled in states up to 0.17 eV per atom apart, and volumes were up to 8% too small."}, "structure": {"origin_choice": 2, "cell": {"a": 5.393, "b": 13.447, "c": 23.591}, "sites": [["Rb", "16g", 0.125, 0.125, 0.4468], ["Cu", "8a", 0.125, 0.125, 0.125], ["V", "8b", 0.125, 0.125, 0.625], ["S", "32h", 0.1068, 0.2811, 0.9279]], "relaxed_in": "MS2", "starting_structure": "a measured one from the Crystallography Open Database", "before_relaxation": {"space_group": "Fddd", "origin_choice": 2, "cell": {"a": 5.448, "b": 13.31, "c": 23.431}, "sites": [["Rb", "16g", 0.125, 0.125, 0.4469], ["Cu", "8a", 0.125, 0.125, 0.125], ["V", "8b", 0.125, 0.125, 0.625], ["S", "32h", 0.105, 0.2802, 0.9284]]}}, "values": {"volume_Å3_per_atom": 26.73, "density_g_per_cm3": 3.21, "formation_energy_eV_per_atom": -1.087, "band_gap_eV": 1.57, "least_direct_gap_eV": 1.8, "magnetic_order": "none"}, "measured": ["Measured at 293 K: a = 5.448 Å, b = 13.310 Å and c = 23.431 Å (Rumpf et al., European Journal of Solid State and Inorganic Chemistry 34, 1187, 1997; COD 4030899). The relaxed volume is 0.7% larger. In the measured cell, the relaxed fractional coordinates put every atom within 0.02 Å of its measured place."], "notes_on_the_results": {"notes": ["Relaxed Rb₂CuVS₄: space group Fddd, 16 atoms in the primitive cell, 26.73 Å³ per atom, 3.21 g/cm³", "Neighbours: Rb has 8 S at 3.37 to 3.61 Å. Cu has 4 S at 2.29 Å and 2 V at 2.70 Å [CuS₄ tetrahedron, angles 102 to 114°]. V has 4 S at 2.17 Å and 2 Cu at 2.70 Å [VS₄ tetrahedron]. S has 1 V at 2.17 Å, 1 Cu at 2.29 Å (V–S–Cu 74°) and 4 Rb at 3.37 to 3.61 Å. The shortest Rb–Cu distance is 4.00 Å and Rb–V 4.00 Å.", "Formation energy: −1.087 eV per atom, from bcc Rb (space group Im-3m), fcc Cu (space group Fm-3m), bcc V (space group Im-3m) and orthorhombic S₈ (space group Fddd).", "Magnetism: no moments survive from a start with parallel spins.", "Band gap (MS2): 1.57 eV, indirect, from a point near k = (0.49, 0, 0) to a point near k = (0, 0, 0.44). The least direct gap is 1.80 eV, at a point near k = (0.47, 0, 0). Here k is in the reciprocal axes of the conventional cell."]}, "run_times": {"this_calculation": ["VASP, MS2 single point (16 atoms, 15 k-points, spin-polarised, light settings): 12 min on 4 vCPUs (Intel Xeon).", "VASP, MS2 single point (16 atoms, 81 k-points): 12 min on 16 vCPUs (AMD EPYC).", "The learned potential PET-OMat, finite-difference Hessian to precondition DFT's relaxation (16 atoms): 11 s on 4 vCPUs (AMD EPYC).", "VASP, MS2 relaxation (16 atoms, 15 k-points, 3 steps): 17 min on 16 vCPUs (AMD EPYC).", "VASP, MS2 single point with band energies (16 atoms, 20 k-points, bands at 113 k-points): 27 min on 16 vCPUs (AMD EPYC).", "Together these used 16 vCPU-hours."]}}